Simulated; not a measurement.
{"formula": "Au(AsF6)F", "space_group": "Imma", "property": "altermagnetism and spin splitting", "method": {"name": "r²SCAN", "program": "dft", "known_error": "Its classing of a given order agreed with a second analysis for all 137 antiferromagnets in our tests, and r²SCAN overstated the largest splitting by 40% in the one metal that we set against photoemission (Yang et al., arXiv:2405.12575)."}, "notes": ["These values belong to the calculated collinear order, which may well not be the real one, and another order would have others.", "The remaining notes are on the crystal's structure and ground state.", "With spin–orbit coupling a gap in r²SCAN is usually too narrow, so it needn't be nearer the real one than the gap without.", "r²SCAN can choose the wrong magnetic order, or give one to a crystal that really has none."], "caution": "The crystal's structure or ground state is in some doubt; see the notes after the results.", "structure": {"cell": {"a": 7.406, "b": 11.094, "c": 6.972}, "sites": [["Au", "4c", 0.25, 0.25, 0.25], ["As", "4a", 0, 0, 0], ["F", "4e", 0, 0.25, 0.3691], ["F", "8h", 0, 0.0105, 0.2457], ["F", "16j", 0.1672, 0.1121, 0.9884]], "relaxed_in": "r²SCAN", "starting_structure": "a guess, made by putting other elements into another crystal's structure, and relaxing or resizing it with learned potentials"}, "values": {"is_altermagnet": true, "largest_spin_moment_within_a_sphere_μB": 0.47, "wave_type": "d", "mean_splitting_in_the_top_1_eV_of_filled_states_eV": 0.009, "mean_splitting_in_the_bottom_1_eV_of_empty_states_eV": 0.025, "largest_splitting_in_those_filled_states_eV": 0.088, "is_clearly_below_other_sorts_of_order": false, "best_other_order_less_best_altermagnet_meV_per_magnetic_atom": null}, "ground_state": {"method": "r²SCAN", "program": "dft", "energy_above_hull_meV_per_atom": 16, "magnetic_order": "antiferromagnetic"}, "notes_on_the_results": {"notes": ["In the calculated order, spins are opposed in all of the Au–Au pairs at 3.70 Å. The real crystal's pattern can be another.", "It is an altermagnet, of d-wave type. No translation or inversion takes one spin's atoms to the other's, but a twofold rotation does. So the two spins' bands are split, with a sign that changes across two surfaces through Γ. Of the orders that were searched, the best that isn't an altermagnet came out no higher than it. That compares the best order of each sort on the structure and k-points of the search's rougher runs, and so leaves out what each gains by relaxing. An order that alternates from cell to cell is no altermagnet. For each of the 4 distinct ways to double the cell, the one that is most like this order was also run, with no atom moved from this order's own relaxed structure. The lowest of those, which alternates across the (011) planes, lies within 0.5 meV per Au of it, which is too close to rank.", "The splittings leave out spin–orbit coupling, and are between each band and the same band of the other spin at its k-point. A mean splitting is over a mesh of 251 k-points that is skewed to keep off the planes where symmetry allows no splitting. The largest splitting found in the top 1 eV of the filled states is 0.088 eV, between −0.19 and −0.10 eV from the valence top, at the zone-boundary point k = (0.5, 0, 0.5). Bands are paired in order of energy, which understates a splitting where they cross. Here k is in the reciprocal axes of the conventional cell. Spin–orbit coupling can quench or turn the moments of Au, so the real order is unsure.", "The remaining notes are on the crystal's structure and ground state.", "Another structure of this formula, one built by analogy with a form of HgAsF₇, in space group P2_1/c, lies 13 meV per atom below the crystal.", "Without a U, the gap in r²SCAN of a compound with moments on an open d shell can be several times too narrow."]}, "run_times": {"this_property": ["r²SCAN single point with band energies (18 atoms, 144 k-points, bands at 125 k-points, spin-polarised): 36 s on 16 vCPUs (AMD EPYC).", "r²SCAN single point, 5 runs (spin-polarised): from 16 s (18 atoms, 128 k-points) to 36 s (36 atoms, 64 k-points) on 16 vCPUs (AMD EPYC), summing to 2.1 min.", "Together these used 43 vCPU-minutes."]}}